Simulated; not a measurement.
{"material": "amorphous Ca₀.₈Ta₀.₂O₁.₁₁N₀.₁₂ on GaN", "family": "amorphous insulators on GaN and silicon carbide", "design": {"channel": "GaN", "host": "Ca", "guest": "Ta", "share": 0.2, "nitrogen": 0.1}, "what": "one cell of amorphous Ca₀.₈Ta₀.₂O₁.₁₁N₀.₁₂", "formula": "Ca40Ta10N6O56", "method": "Quenched from the melt with the learned potential PET-MAD, which also gave the vibrations, and relaxed with its cell in r²SCAN (our DFT code). The gap with vibrations is from one snapshot, so its difference from the gap at rest is noisy. A gap is at Γ. It passes over one filled level for every 20 anions, and up to as many empty ones that are spread over fewer than ten atoms. The optical permittivity is from r²SCAN in VASP.", "check_against_measurements": {"summary": "Barriers for holes were compared with 18 photoemission values from three groups, mostly of simple oxides on GaN. A change of insulator within one group's values was 0.63 eV off, against 1.03 eV for predicting no change, but among the metal oxides alone it was hardly better than predicting no change. Barriers for electrons failed the same check (1.6 eV off, no better than no change), and oxynitrides, the interface's own dipole and the other properties are unchecked.", "properties": {"barrier for holes": {"bar": "missed, with an error in a change of 0.63 eV, where 0.5 was allowed and predicting no change gives 1.03", "least_change_taken_as_resolved": "0.65 eV"}}, "failed": {"barrier for electrons": "an error in a change of 1.63 eV, against a bar of 0.50 and 1.60 for predicting no change"}}, "known_limit": "Against 12 measured cases on GaN and SiC, ten of this method's conduction edges were within about 0.8 eV, as often high as low. MgO's was about 3 eV too low, and that of an oxide of Al and Ti 1.5 eV too high. So a change in the barrier for electrons between insulators was no better than predicting none.", "caveats": ["By our own rule, a cell is partly crystallised if its cations' strongest Bragg peak is over half a perfect crystal's. Glassy ones have 0.15 to 0.4 of it, and some lie between.", "The hybrid's gaps of these glasses can miss those of real films by about 2 eV either way. Silica's is 9.9 eV against a measured 8.9 (Afanas'ev and Stesmans, 2000), and MgO's barriers on GaN are 2.3 eV for holes and 0.1 for electrons, against a measured 1.2 and 2.8 (Supardan and colleagues, 2019)."], "quench_ps": 13.8, "partly_crystallised": false, "gap_ev": {"r2scan": 2.56, "hse06": 3.272, "dielectric_dependent_pbe0": 4.329, "dielectric_dependent_pbe0_with_vibrations": 4.384}, "cations": {"Ca": {"anions_around": 5.325, "median_bond_angstrom": 2.37}, "Ta": {"anions_around": 4.9, "median_bond_angstrom": 1.936}}, "largest_force_left_ev_angstrom": 0.036, "structure_from_learned_potential": {"lattice_angstrom": [[12.383, 0.0, 0.0], [0.0, 12.383, 0.0], [0.0, 0.0, 12.383]], "sites_fractional": [["Ta", 0.5822, 0.5454, 0.2621], ["Ca", 0.9555, 0.5488, 0.631], ["Ca", 0.3208, 0.4955, 0.2099], ["Ca", 0.6133, 0.5209, 0.5089], ["Ca", 0.483, 0.264, 0.1548], ["O", 0.1852, 0.287, 0.8093], ["O", 0.359, 0.2527, 0.3151], ["O", 0.1675, 0.3947, 0.2012], ["Ca", 0.3086, 0.9088, 0.5328], ["N", 0.6531, 0.5445, 0.6858], ["O", 0.7647, 0.4414, 0.445], ["Ca", 0.9775, 0.6786, 0.1762], ["Ca", 0.0876, 0.1615, 0.9219], ["O", 0.683, 0.892, 0.3671], ["O", 0.4033, 0.4212, 0.0646], ["O", 0.8549, 0.191, 0.2917], ["O", 0.0556, 0.5029, 0.0009], ["O", 0.596, 0.1238, 0.0117], ["O", 0.6562, 0.8254, 0.1036], ["Ca", 0.4207, 0.0755, 0.9422], ["Ca", 0.3317, 0.3218, 0.924], ["Ca", 0.9687, 0.003, 0.6024], ["Ca", 0.1393, 0.8891, 0.0216], ["Ca", 0.0599, 0.2754, 0.6048], ["O", 0.4604, 0.6273, 0.2112], ["O", 0.2924, 0.0787, 0.6556], ["Ca", 0.5539, 0.1606, 0.6527], ["O", 0.2275, 0.8689, 0.7034], ["Ta", 0.2102, 0.0048, 0.7555], ["Ca", 0.085, 0.7489, 0.4166], ["O", 0.7044, 0.8992, 0.5948], ["Ca", 0.8472, 0.8392, 0.4724], ["O", 0.4944, 0.9376, 0.0379], ["O", 0.8089, 0.6729, 0.5527], ["O", 0.3429, 0.1945, 0.055], ["O", 0.6966, 0.2608, 0.717], ["Ca", 0.8633, 0.5864, 0.3974], ["N", 0.657, 0.7778, 0.7722], ["Ca", 0.9771, 0.6534, 0.9135], ["O", 0.5223, 0.4447, 0.3542], ["Ca", 0.8037, 0.3196, 0.5647], ["O", 0.4459, 0.2432, 0.5253], ["Ca", 0.765, 0.4343, 0.788], ["Ca", 0.8576, 0.181, 0.7501], ["Ta", 0.9639, 0.153, 0.4037], ["O", 0.0662, 0.0523, 0.757], ["O", 0.0426, 0.5804, 0.4742], ["N", 0.5752, 0.0666, 0.4829], ["Ca", 0.2193, 0.1752, 0.4294], ["Ca", 0.1115, 0.4435, 0.3782], ["O", 0.5978, 0.4447, 0.138], ["O", 0.2469, 0.0117, 0.9022], ["O", 0.4172, 0.5527, 0.5732], ["O", 0.7387, 0.5683, 0.2392], ["O", 0.0841, 0.1327, 0.2988], ["Ca", 0.0769, 0.769, 0.7123], ["Ta", 0.4609, 0.1519, 0.3989], ["O", 0.2479, 0.7475, 0.4882], ["O", 0.8984, 0.7517, 0.3212], ["O", 0.0949, 0.8139, 0.1823], ["O", 0.2158, 0.3381, 0.5339], ["O", 0.7286, 0.9325, 0.9225], ["N", 0.5516, 0.6294, 0.9692], ["O", 0.0713, 0.2684, 0.0641], ["Ta", 0.6947, 0.9261, 0.7582], ["Ta", 0.597, 0.9176, 0.4884], ["O", 0.9085, 0.0038, 0.3929], ["Ca", 0.7704, 0.4971, 0.0742], ["Ca", 0.7284, 0.7575, 0.2515], ["Ca", 0.4898, 0.7604, 0.0825], ["O", 0.8551, 0.6608, 0.0443], ["O", 0.1059, 0.5874, 0.7259], ["O", 0.984, 0.4992, 0.2416], ["Ta", 0.5278, 0.4818, 0.9831], ["O", 0.9826, 0.3113, 0.4256], ["O", 0.4716, 0.8375, 0.5025], ["Ca", 0.7158, 0.7312, 0.9504], ["Ca", 0.2215, 0.5804, 0.5654], ["Ca", 0.8433, 0.3687, 0.2999], ["Ca", 0.8953, 0.1708, 0.0942], ["O", 0.8368, 0.9863, 0.7409], ["O", 0.8826, 0.1602, 0.5485], ["O", 0.0811, 0.1149, 0.5136], ["Ta", 0.7414, 0.6667, 0.6931], ["N", 0.9314, 0.3702, 0.7032], ["O", 0.0377, 0.8212, 0.8883], ["O", 0.4505, 0.4505, 0.8534], ["O", 0.0267, 0.0225, 0.0587], ["O", 0.0057, 0.8346, 0.5596], ["O", 0.5812, 0.0207, 0.7649], ["Ca", 0.7206, 0.0721, 0.3172], ["Ca", 0.4866, 0.5912, 0.7439], ["Ca", 0.6092, 0.2435, 0.8753], ["Ca", 0.0046, 0.961, 0.2313], ["O", 0.7535, 0.0261, 0.1437], ["O", 0.5601, 0.1594, 0.2819], ["O", 0.6019, 0.6524, 0.3761], ["O", 0.4424, 0.2137, 0.81], ["N", 0.8484, 0.6161, 0.7881], ["O", 0.9042, 0.1546, 0.9157], ["Ca", 0.211, 0.2132, 0.1748], ["Ca", 0.3742, 0.4028, 0.459], ["O", 0.6623, 0.4091, 0.9395], ["O", 0.3521, 0.0479, 0.4078], ["Ca", 0.4042, 0.6726, 0.4254], ["Ca", 0.3171, 0.2605, 0.6812], ["Ca", 0.0734, 0.4282, 0.8186], ["Ca", 0.9204, 0.9701, 0.908], ["Ta", 0.6461, 0.9789, 0.0459], ["Ta", 0.0352, 0.4093, 0.1173], ["O", 0.8853, 0.3603, 0.1158], ["O", 0.2764, 0.5313, 0.3782]]}, "structure_after_r2scan": {"lattice_angstrom": [[12.14, -0.261, -0.103], [-0.261, 12.322, -0.077], [-0.103, -0.077, 12.294]], "sites_fractional": [["Ta", 0.5758, 0.57, 0.2775], ["Ca", 0.9565, 0.5533, 0.6466], ["Ca", 0.3135, 0.5275, 0.2201], ["Ca", 0.5946, 0.4465, 0.5074], ["Ca", 0.4791, 0.3095, 0.1887], ["O", 0.1998, 0.3226, 0.7897], ["O", 0.3511, 0.2441, 0.3244], ["O", 0.1621, 0.3987, 0.2144], ["Ca", 0.3298, 0.9168, 0.554], ["N", 0.6516, 0.5176, 0.6697], ["O", 0.7532, 0.4238, 0.4232], ["Ca", 0.0072, 0.6791, 0.1666], ["Ca", 0.072, 0.1561, 0.9247], ["O", 0.6798, 0.8756, 0.3461], ["O", 0.3862, 0.4542, 0.0688], ["O", 0.8539, 0.1749, 0.2805], ["O", 0.048, 0.5337, 0.0214], ["O", 0.5991, 0.105, 0.9803], ["O", 0.6441, 0.8078, 0.0759], ["Ca", 0.407, 0.0831, 0.9882], ["Ca", 0.2999, 0.3295, 0.9503], ["Ca", 0.9877, 0.0005, 0.6307], ["Ca", 0.1462, 0.9104, 0.003], ["Ca", 0.081, 0.2635, 0.6393], ["O", 0.464, 0.6564, 0.2262], ["O", 0.3071, 0.1374, 0.6257], ["Ca", 0.5353, 0.1448, 0.6448], ["O", 0.2697, 0.9351, 0.7271], ["Ta", 0.2595, 0.0804, 0.7635], ["Ca", 0.1064, 0.7285, 0.441], ["O", 0.7189, 0.8775, 0.5736], ["Ca", 0.8702, 0.835, 0.4671], ["O", 0.4784, 0.9314, 0.0484], ["O", 0.8271, 0.6654, 0.5494], ["O", 0.3565, 0.2216, 0.0803], ["O", 0.6708, 0.2487, 0.7282], ["Ca", 0.8582, 0.5842, 0.3891], ["N", 0.6368, 0.7522, 0.744], ["Ca", 0.9802, 0.671, 0.9003], ["O", 0.4815, 0.4467, 0.3167], ["Ca", 0.8282, 0.3168, 0.5503], ["O", 0.4857, 0.2641, 0.5062], ["Ca", 0.7604, 0.4239, 0.7898], ["Ca", 0.8316, 0.1689, 0.7477], ["Ta", 0.9614, 0.1402, 0.4084], ["O", 0.1047, 0.1041, 0.7468], ["O", 0.0407, 0.568, 0.4901], ["N", 0.5846, 0.0575, 0.4662], ["Ca", 0.2273, 0.1644, 0.4519], ["Ca", 0.0996, 0.4348, 0.3898], ["O", 0.5985, 0.4694, 0.141], ["O", 0.234, 0.0599, 0.9216], ["O", 0.3972, 0.5036, 0.6015], ["O", 0.7275, 0.6115, 0.2465], ["O", 0.0911, 0.1316, 0.3063], ["Ca", 0.1368, 0.7867, 0.7093], ["Ta", 0.4713, 0.1513, 0.3937], ["O", 0.2538, 0.7361, 0.5616], ["O", 0.9352, 0.7511, 0.3173], ["O", 0.1253, 0.8186, 0.1556], ["O", 0.2069, 0.3483, 0.532], ["O", 0.7041, 0.9128, 0.8979], ["N", 0.5292, 0.6241, 0.9464], ["O", 0.1082, 0.3117, 0.0213], ["Ta", 0.6831, 0.902, 0.7319], ["Ta", 0.6047, 0.9065, 0.4722], ["O", 0.9085, 0.9927, 0.373], ["Ca", 0.7783, 0.5113, 0.0897], ["Ca", 0.7725, 0.7867, 0.2025], ["Ca", 0.4727, 0.7529, 0.0739], ["O", 0.8561, 0.6863, 0.0497], ["O", 0.1036, 0.5983, 0.7534], ["O", 0.9696, 0.4988, 0.2398], ["Ta", 0.5224, 0.4821, 0.9898], ["O", 0.9668, 0.3026, 0.4236], ["O", 0.4712, 0.831, 0.4875], ["Ca", 0.7052, 0.7154, 0.9279], ["Ca", 0.2111, 0.549, 0.5952], ["Ca", 0.8435, 0.348, 0.2911], ["Ca", 0.8738, 0.1493, 0.0915], ["O", 0.8301, 0.9733, 0.7366], ["O", 0.871, 0.142, 0.5449], ["O", 0.0744, 0.111, 0.518], ["Ta", 0.7352, 0.6488, 0.675], ["N", 0.9316, 0.365, 0.7112], ["O", 0.0406, 0.8398, 0.8691], ["O", 0.4551, 0.4084, 0.8588], ["O", 0.0199, 0.0274, 0.064], ["O", 0.0332, 0.8414, 0.5644], ["O", 0.5611, 0.9783, 0.7012], ["Ca", 0.7142, 0.0613, 0.3043], ["Ca", 0.494, 0.5739, 0.7506], ["Ca", 0.5756, 0.2548, 0.8781], ["Ca", 0.0348, 0.9557, 0.236], ["O", 0.7461, 0.0025, 0.1296], ["O", 0.5606, 0.168, 0.2708], ["O", 0.5808, 0.6113, 0.4242], ["O", 0.4007, 0.1685, 0.8157], ["N", 0.8317, 0.6162, 0.7912], ["O", 0.891, 0.135, 0.9113], ["Ca", 0.2124, 0.2199, 0.1894], ["Ca", 0.3561, 0.3961, 0.4412], ["O", 0.6648, 0.4168, 0.9497], ["O", 0.3584, 0.0434, 0.413], ["Ca", 0.4026, 0.6591, 0.4736], ["Ca", 0.3464, 0.327, 0.6863], ["Ca", 0.0696, 0.4313, 0.8406], ["Ca", 0.8997, 0.9534, 0.911], ["Ta", 0.6328, 0.9627, 0.0277], ["Ta", 0.0379, 0.416, 0.1155], ["O", 0.8949, 0.3453, 0.1047], ["O", 0.265, 0.5504, 0.391]]}, "run_times": ["r²SCAN and HSE06 on the channel's crystal in our DFT code (4 atoms): 11 s on 16 vCPUs (Intel Xeon).", "melt, quench and vibrations of the glass with PET-MAD, 6 runs (112 atoms): 2,282 to 2,369 s each on 4 vCPUs (AMD EPYC).", "r²SCAN relaxation of the glass in our DFT code, 6 runs (112 atoms): 209 to 995 s each on 16 vCPUs (AMD EPYC, Intel Xeon).", "levels of the glass in our DFT code, once with HSE06 and twice with dielectric-dependent PBE0, 6 runs (112 atoms): 305 to 668 s each on 16 vCPUs (AMD EPYC, Intel Xeon).", "melt and quench of the insulator on the channel with PET-MAD, 10 runs (289 atoms): 1,284 to 3,739 s each on 16 vCPUs (AMD EPYC).", "r²SCAN relaxation of the stack in our DFT code, 10 runs (379 atoms): 475 to 1,218 s each on 16 vCPUs (AMD EPYC, Intel Xeon)."]}